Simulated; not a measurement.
{"formula": "Cu2ZnGeS4", "space_group": "Pmn2_1", "property": "Pockels effect", "method": {"name": "r²SCAN perturbation theory for χ⁽²⁾, the Raman tensors, the Born charges and the vibrations at Γ, in a clamped cell at 0 K and at low optical frequency", "program": "The DFT code, with our own scripts for combining those by Veithen, Gonze and Ghosez's formula", "known_error": "In our tests on three crystals whose gaps in r²SCAN are under 1.5 eV, CdSe's r was 0.9 times the measured one, GaAs's 1.4 times, and CuCl's had the wrong sign."}, "notes": ["r is in Voigt's notation, with x, y and z along a, b and c. Symmetry gives the entries that aren't listed, and all change sign in the inverted crystal.", "Each largest value is over all polarisations of the light and directions of the field. The field's sense, which isn't given, is the one that makes r positive, and its parts' signs follow that.", "A field E changes the refractive index n by −n³rE/2.", "Copper's filled 3d levels lie too high in r²SCAN, which often makes the gap far too narrow, so the electrons' response may be several times too large.", "The remaining notes are on the crystal's structure and ground state.", "A real form can lie above another if it is made at high pressure or temperature. DFT can also misrank two forms, as r²SCAN puts rutile above anatase, and hcp Co above bcc.", "r²SCAN puts Cu's and Ag's filled d levels too high, so such a compound's gap is typically 0.6 to 1.1 eV too narrow, and can close."], "caution": "The crystal's structure or ground state is in some doubt; see the notes after the results.", "structure": {"cell": {"a": 7.414, "b": 6.482, "c": 6.17}, "sites": [["Cu", "4b", 0.2492, 0.17, 0], ["Zn", "2a", 0, 0.3437, 0.4924], ["Ge", "2a", 0, 0.6672, 0.9924], ["S", "2a", 0, 0.341, 0.8723], ["S", "2a", 0, 0.678, 0.3571], ["S", "4b", 0.2441, 0.8379, 0.8686]], "relaxed_in": "r²SCAN", "starting_structure": "a calculated one from the Materials Project"}, "values": {"largest_r_pm_per_V": 3.9, "largest_n3r_pm_per_V": 89.1, "largest_n3r_over_the_permittivity_along_the_field_pm_per_V": 8.7, "of_the_largest_r": {"light_polarised": "along c", "field": "along c", "electrons_part_pm_per_V": 3.2, "ions_part_pm_per_V": 0.7, "clamped_permittivity_along_the_field": 10.2, "vibrations_that_give_most": [{"frequency_cm-1": 263, "part_pm_per_V": 1.37, "kinetic_energy": "77% on S and 13% on Cu"}, {"frequency_cm-1": 377, "part_pm_per_V": -0.53, "kinetic_energy": "77% on S and 23% on Ge"}]}, "r_pm_per_V": {"r33": -3.9, "r23": 1.75, "r42": 1.12, "r51": 0.43, "r13": 0.1}, "electrons_parts_pm_per_V": {"r33": -3.2, "r23": 0.83, "r42": 0.81, "r51": -0.07, "r13": -0.08}, "ions_parts_pm_per_V": {"r33": -0.7, "r23": 0.92, "r42": 0.31, "r51": 0.5, "r13": 0.18}, "refractive_indices_for_light_polarised": {"along a": 2.692, "along b": 2.799, "along c": 2.837}}, "measured": ["Measured on Cu2ZnGeS4 (I-4): refractive index 2.65 (at 886 nm, variable-angle spectroscopic ellipsometry).", "Measured on Cu2ZnGeS4 (phase not stated): refractive index 2.65 (at 886 nm, at photon energy 1.4 eV)."], "ground_state": {"method": "r²SCAN", "program": "dft", "energy_above_hull_meV_per_atom": 6, "magnetic_order": "none"}, "notes_on_the_results": {"notes": ["The electrons' response keeps r²SCAN's own gap, which is about 0.9 eV on its k-mesh, though a mesh can miss the band edges. The cell is clamped, as above its acoustic resonances, so the part that a piezoelectric strain adds is left out.", "The product n³r is largest for about the same light and field as r.", "The ratio of n³r to the clamped permittivity along the field is largest for about the same light and field as r.", "The remaining notes are on the crystal's structure and ground state.", "The crystal lies 6 meV per atom above another structure of this formula, one from our own calculations in space group I-4."]}, "run_times": {"this_property": ["r²SCAN DFPT Raman tensors and χ⁽²⁾ with their ground state (16 atoms, 48 k-points, 504-point k-mesh for the density and further k-points of its own for the field's response): 24 min on 16 vCPUs (AMD EPYC).", "r²SCAN DFPT Γ-point phonons, permittivity and Born charges with their ground state (16 atoms, 96 k-points, 294-point k-mesh for the density and further k-points of its own for the field's response): 3.4 min on 16 vCPUs (AMD EPYC).", "Together these used 7.3 vCPU-hours."]}}